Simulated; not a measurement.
{"formula": "AgCoSe4", "space_group": "P2/m", "property": "band gap", "method": {"name": "HSE06, without phonons or spin–orbit coupling", "program": "dft", "known_error": "In our tests HSE06 closed several narrow gaps, of up to 0.3 eV, and an optical one of 0.75 eV. A zero can also be false where the real crystal has a lower symmetry."}, "notes": ["The calculation keeps the crystal's symmetry, so it could miss a gap that needs orbitals or charges to order, or atoms to pair.", "The remaining notes are on the crystal's structure and ground state.", "r²SCAN puts Cu's and Ag's filled d levels too high, so such a compound's gap is typically 0.6 to 1.1 eV too narrow, and can close."], "values": {"band_gap_eV": 0.0}, "structure": {"cell": {"a": 4.816, "b": 3.645, "c": 7.087, "beta": 93.54}, "sites": [["Co", "1a", 0, 0, 0], ["Ag", "1f", 0, 0.5, 0.5], ["Se", "2m", 0.2187, 0, 0.3086], ["Se", "2n", 0.2844, 0.5, 0.8996]], "relaxed_in": "r²SCAN", "starting_structure": "a guess, made by putting other elements into a known structure and scaling its cell"}, "ground_state": {"method": "r²SCAN", "program": "dft", "energy_above_hull_meV_per_atom": 49, "band_gap_eV": 0.0, "magnetic_order": "none"}, "notes_on_the_results": {"notes": ["The valence and conduction bands overlap, by at least 0.26 eV."]}, "run_times": {"this_property": ["HSE06 single point with band energies (6 atoms, 120 k-points, bands at 10 k-points): 30 s on 16 vCPUs (AMD EPYC).", "HSE06 single point (6 atoms, 120 k-points): 16 s on 16 vCPUs (AMD EPYC).", "Together these used 12 vCPU-minutes."]}}